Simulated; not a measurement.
{"formula": "CdGa4P4S", "space_group": "R3m", "property": "point defect", "of": {"defect": "interstitial H"}, "method": {"name": "HSE06 supercell at one k-point, with the atoms held where r²SCAN left them after a search in PBEsol, and corrected for its size", "program": "VASP 6.6.1, with our DFT code for the band gap and the permittivities, and pydefect 0.10.1 for the correction", "known_error": "Hydrogen's levels were 0.09 eV from measured ones on average in eight semiconductors."}, "notes": ["Charges from +1 to −1 were calculated, in a supercell of 70 atoms whose images lie 10.3 Å apart. There, at one mean-value k-point, away from Γ, VASP relaxed twelve defect structures with PBEsol, and then, with r²SCAN, the best at each charge that the defect held. A relaxation stops, often at its first step in the second functional, once it is predicted to gain under 4 meV more in the first or 8 meV in the second, and that gain is counted. One that runs out of steps may have up to 50 meV left. The size correction (after Kumagai and Oba) uses a static permittivity of 11.1 to 11.2 by axis.", "Only its likeliest places were calculated, so a lower one may have been missed. Only the nearest neighbours are listed, so longer bonds may be left out.", "The remaining notes are on the crystal's structure and ground state.", "The gap in r²SCAN is typically 20 to 30% too narrow, by our tests."], "structure": {"cell": {"a": 3.885, "c": 48.454}, "sites": [["Cd", "3a", 0, 0, 0], ["Ga", "3a", 0, 0, 0.1969], ["Ga", "3a", 0, 0, 0.4007], ["Ga", "3a", 0, 0, 0.5947], ["Ga", "3a", 0, 0, 0.7988], ["P", "3a", 0, 0, 0.0516], ["P", "3a", 0, 0, 0.2459], ["P", "3a", 0, 0, 0.4497], ["P", "3a", 0, 0, 0.8478], ["S", "3a", 0, 0, 0.6421]], "relaxed_in": "r²SCAN", "starting_structure": "a calculated one, made by putting other elements into a structure from the Materials Project or the Crystallography Open Database and relaxing it with the learned potential PET-OMat"}, "values": {"host_band_gap_eV": 2.36, "stable_charges": [1, -1], "transition_levels": [{"charges": "+1/-1", "above_valence_band_eV": 1.38, "below_conduction_band_eV": 0.98}]}, "ground_state": {"method": "r²SCAN", "program": "our DFT code", "energy_above_hull_meV_per_atom": 21, "magnetic_order": "none"}, "notes_on_the_results": {"notes": ["VASP then ran HSE06 on four of the defect's structures and on the perfect cell, with the atoms held. Those are the states that were stable in r²SCAN or might become so, and the hybrid hasn't tested any other charge. The valence-band top is the perfect cell's highest level, moved by r²SCAN's step from its k-point to the true top, and the gap of 2.4 eV is HSE06's by our DFT code.", "As the Fermi level rises through the gap, the defect's charge goes from +1 to −1. (+1/−1) lies 1.38 eV above the valence-band top and 0.98 eV below the conduction-band bottom. It takes more than one electron at once (negative U), and there the charge 0 lies 0.59 eV higher.", "Counting from the valence-band top, the study from r²SCAN's energies, in the same gap, has (+1/−1) at 1.30 eV.", "At a charge of +1, it has 1 P at 1.40 Å. At a charge of −1, it has 1 Ga at 1.66 Å."]}, "run_times": {"this_property": ["Our DFT code, r²SCAN single point (10 atoms, 49 k-points): 6 s on 4 vCPUs (Intel Xeon Platinum 8375C).", "Our DFT code, HSE06 single point with band energies (10 atoms, 49 k-points, bands at 1 k-point): 39 s on 16 vCPUs (AMD EPYC).", "Our DFT code, r²SCAN single point with band energies (10 atoms, 121 k-points, bands at 4 k-points): 23 s on 4 vCPUs (Intel Xeon Platinum 8259CL).", "Our DFT code, r²SCAN DFPT Γ-point phonons, permittivity and Born charges with their ground state (10 atoms, 100 k-points, 675-point k-mesh for the density and further k-points of its own for the field's response): 76 s on 16 vCPUs (Intel Xeon).", "pydefect, finite-size charge corrections, 18 runs: 3 to 4 s each on 4 vCPUs (AMD EPYC), summing to 55 s.", "Its runs, timed or not, include those on the perfect crystal, and the semilocal search for the defect's structures."]}}